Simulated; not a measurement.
{"formula": "Na2SO3", "space_group": "P-3", "property": "relaxed structure and ground state", "method": {"name": "AM05", "program": "VASP 6.6.1", "in_general": "The crystal is relaxed with density functional theory in VASP, a plane-wave PAW code, using AM05, a GGA functional, with spin. DFT starts from a learned potential's guess (PET-MAD or PET-OMat) where that lies near the starting structure, and from the starting structure too where the guess goes far. A few collinear magnetic orders are tried wherever a moment survives, and the relaxation keeps the starting symmetry unless such an order lowers it. All this is at 0 K, for perfectly ordered crystals, without zero-point energy, spin–orbit coupling, a Hubbard U or long-range dispersion forces. VASP gives the energies, forces and stresses, and our own optimiser moves the atoms and the cell, with the stress corrected for the finite cutoff."}, "structure": {"cell": {"a": 5.509, "c": 6.217}, "sites": [["Na", "1a", 0, 0, 0], ["Na", "1b", 0, 0, 0.5], ["Na", "2d", "1/3", "2/3", 0.1651], ["S", "2d", "1/3", "2/3", 0.6674], ["O", "6g", 0.1208, 0.3829, 0.7672]], "relaxed_in": "AM05", "starting_structure": "a calculated one from the Materials Project", "before_relaxation": {"space_group": "P-3", "cell": {"a": 5.523, "c": 6.199}, "sites": [["Na", "1a", 0, 0, 0], ["Na", "1b", 0, 0, 0.5], ["Na", "2d", "1/3", "2/3", 0.1659], ["S", "2d", "1/3", "2/3", 0.6649], ["O", "6g", 0.1208, 0.3823, 0.7652]]}}, "values": {"volume_Å3_per_atom": 13.62, "density_g_per_cm3": 2.56, "band_gap_eV": 4.91, "least_direct_gap_eV": 5.15, "magnetic_order": "none"}, "notes_on_the_results": {"notes": ["Relaxed Na₂SO₃: space group P-3, 12 atoms in the primitive cell, 13.62 Å³ per atom, 2.56 g/cm³", "Neighbours: Na1 has 6 O at 2.36 Å [NaO₆ octahedron, angles 86 to 94°]. Na2 has 6 O at 2.50 Å [NaO₆ octahedron, angles 81 to 99°]. Na3 has 6 O (3 at 2.41 and 3 at 2.85 Å) and 2 S at 3.09 and 3.12 Å [3 more O at 3.18 Å]. S has 3 O at 1.54 Å and 2 Na at 3.09 and 3.12 Å. O has 1 S at 1.54 Å and 4 Na (3 at 2.36 to 2.50 and 1 at 2.85 Å). The shortest Na–Na distance is 3.11 Å.", "Elemental S couldn't be calculated in AM05, so there is no formation energy.", "Elemental O couldn't be calculated in AM05, so there is no formation energy.", "Magnetism: no moments survive from a start with parallel spins.", "Band gap (AM05): 4.91 eV, indirect, from A to a point near k = (0.33, 0.33, 0.13). The least direct gap is 5.15 eV, at a point near k = (0.29, 0.31, 0.13). Here k is in the reciprocal axes of the conventional cell."]}, "run_times": {"this_calculation": ["VASP, AM05 single point, 2 runs (12 atoms): 14 s (36 k-points, spin-polarised, light settings) and 34 s (150 k-points) on 16 vCPUs.", "The learned potential PET-OMat, finite-difference Hessian to precondition DFT's relaxation (12 atoms): 13 s on 4 vCPUs (AMD EPYC).", "VASP, AM05 relaxation (12 atoms, 36 k-points, 4 steps): 51 s on 16 vCPUs (AMD EPYC).", "VASP, AM05 single point with band energies, 4 runs (12 atoms, 4×4×4 k-mesh): from 27 s (bands at 15 k-points) to 94 s (bands at 159 k-points) on 16 vCPUs, summing to 3.3 min.", "Together these used 80 vCPU-minutes."]}}